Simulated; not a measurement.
{"film": "amorphous In–Ga oxide (In:Ga = 3:1)", "defect": "one added H", "method": "Plane-wave PAW DFT in VASP 6.6.1, with the potentials In_d, Ga_d_GW, Zn, O and H, at 450 eV, in a periodic amorphous cell of about 72 metal atoms, made self-consistent at the one k-point (¼, ¼, ¼). Each run begins with a rough one in PBEsol, which in a charged cell gives a BRMIX warning, as it starts from neutral atoms. Every run is a single point at a structure that r²SCAN relaxed in our DFT code, in a cell that a learned potential had quenched. A defect's structure is a minimum from a search about one site. It needn't be the lowest there, nor its charge the stable one. The cell has one defect for about 100 O, and a uniform background cancels any charge. Its O are matched to the perfect film's by the least movement, which also names any vacant site, and a distance from the defect is from the nearest of that site and its H. r²SCAN and LAK are meta-GGAs, and HSE06 is a screened hybrid. A shift is a core electron's binding energy, as XPS sees it, less its element's mean in the perfect cell. An initial-state shift has no hole, and is that of the depth of r²SCAN's 1s level, for the metals too. A shift with the hole comes from the cost in total energy of taking an electron from one atom's O 1s, In 3d, Ga 2p or Zn 2p shell and out of the cell, while the valence electrons relax, without spin, and the atoms and the other core electrons are held. That cost less the 1s level's depth is set against its mean over eight O, or two atoms of that metal, drawn at random from the perfect cell, and the difference is added to the initial-state shift. A defect's cell is aligned with the perfect one on the levels of the half of the atoms that lie furthest from the defect. The atoms described are any hydroxyl's O, the nearest metal to any H on metal and, where electrons are trapped, the nearby metal or pair of metals whose spheres gain most s electrons in r²SCAN. Beside an H, those must also match the metals that hold the electrons in our DFT code. If that leaves no O or no metal, the most changed one is added, which is that within 4 Å whose 1s level the defect moves most, up or down. In, Ga and Zn count as bonded to O within 2.65, 2.35 and 2.5 Å, and to H within 2.45, 2.2 and 2.25, and H to O within 1.3.", "film's_making": "The film is modelled by 8 cubic, periodic and stoichiometric cells of 180 atoms, with no surface and no hydrogen of their own. A learned potential cooled each from a melt, at 10 K/ps from 1,900 to 700 K, at no pressure. r²SCAN relaxed the cells to zero pressure, though a cube keeps a shear stress of about 1 GPa, and aged them: it put a vacancy (neutral, and +2) or a proton at each O, or a hydride beside each metal atom, relaxed, undid that and relaxed again, and kept any form that was over 0.04 eV lower with no O–O or metal–metal bond. A wider search can still find lower ones. A sputtered or ALD film isn't made so, and its structure may differ.", "known_errors": "An initial-state shift can have the wrong sign beside a defect: in our first 450 or so defects, r²SCAN's hole added 0.4 to 1.0 eV at a hydroxyl, and took 0.3 to 1.0 eV from a metal with trapped electrons, 0.2 ± 0.1 from a hydride's metal and 0.1 ± 0.2 from an O beside a vacancy. Beside a charged defect that was alone, with no free carriers, the shifts would be roughly 0.2 eV higher for each positive charge and lower for each negative one, which can be 100% of them, and that isn't added. The few drawn atoms leave the zero of the shifts with a hole unsure by about 0.04 eV, or 8% of a shift of 0.5 eV. In five defects' cells, a cutoff of 600 eV or four k-points moved r²SCAN's shifts by at most 0.01 eV, or 2% of their mean size. Between gases, such shifts were within about 5% of those of PySCF with all electrons, though each metal had only two or three gases. No larger cell was tried, and no second code has repeated a film.", "lab_check": "Against hydroxyls' measured O 1s shifts in eight crystalline hydroxides and oxyhydroxides, r²SCAN's were 14% (0.16 eV) off on average, mostly too small, which passes our bar of 25%. LAK's and HSE06's were 12% off. In amorphous InGaZnO₄, ZnGa₂O₄ and ZnAl₂O₄, seven separations of O 1s from a metal's line, less the same in that metal's own oxide, were 92% (0.23 eV) off in r²SCAN, which misses that bar, though the sources themselves scatter by 0.1 to 0.3 eV. The shifts of metal–metal bonds in GaSe and InSe had the right sign and were 33% too small, but are too few for a test. No shift at a vacancy or a hydride was checked.", "series": "XPS shifts: added H atoms in amorphous In–Ga oxide (In:Ga = 3:1)", "cell": {"name": "cell 8, site 112", "atoms_with_no_defect": "In54 Ga18 O108", "side_Å": 13.25, "film's_density_g/cm³": 6.51}, "charge": "+1", "hydrogen_is": "a hydroxyl", "atoms_within_4_Å_of_the_defect_or_described_below,_by_their_numbers_in_this_cell,_xyz_in_Å": "H 180: 0.00 0.00 0.00; O 110: -0.01 0.90 -0.38; O 89: -0.80 -1.63 1.13; In 30: -2.18 1.22 -0.45; O 90: -1.55 1.34 1.76; O 162: 2.04 -1.31 1.21; In 23: 0.29 2.37 1.28; O 95: 1.76 -0.48 -2.23; In 0: 1.91 -2.02 -0.73; In 42: 1.95 1.55 -1.75; O 112: -2.00 -0.61 -2.22; In 1: -0.75 -0.27 2.96; O 129: 1.06 0.95 2.78; O 96: 0.25 -2.98 -1.66; O 120: 1.60 3.11 -0.28; Ga 60: 2.63 -0.03 2.34; In 39: -2.86 -2.00 0.98; O 84: -3.67 -0.18 0.01; In 45: 0.25 -3.33 1.82; O 158: 0.47 1.99 -3.24; O 86: -2.19 2.18 -2.36; In 4: -1.23 0.67 -3.71; In 48: -1.66 -2.73 -2.37", "atoms": [{"line": "O 1s of atom 110", "is": "a hydroxyl's O", "neighbours_(and_how_many_O_each_metal_has)": "In at 2.19 Å (6 O), In at 2.24 Å (6 O), In at 2.48 Å (6 O); H at 0.979 Å", "from_the_defect_Å": 0.98, "in_the_perfect_film": "In at 2.07 Å (6 O), In at 2.09 Å (6 O), In at 2.19 Å (6 O)", "moved_from_there_Å": 0.26, "initial-state_shift_in_r²SCAN_eV": 1.11, "of_which_the_change_from_the_perfect_film_eV": 1.71, "shift_with_the_hole_eV": {"r²SCAN": 1.74, "LAK": 1.9, "HSE06": 1.77}}, {"line": "In 3d of atom 23", "is": "the most changed metal within 4 Å", "neighbours": "O at 2.11, 2.16, 2.16, 2.20, 2.20 and 2.24 Å; nearest metal In at 3.17 Å", "from_the_defect_Å": 2.71, "in_the_perfect_film": "O at 2.09, 2.13, 2.20, 2.22, 2.22 and 2.24 Å; nearest metal In at 3.12 Å", "moved_from_there_Å": 0.05, "initial-state_shift_in_r²SCAN_eV": 0.31, "of_which_the_change_from_the_perfect_film_eV": 0.47, "shift_with_the_hole_eV": {"r²SCAN": 0.34, "LAK": 0.38, "HSE06": 0.36}}], "other_atoms_within_4_Å": {"columns": "the atom (and its neighbours), its distance from the defect in Å, its initial-state shift in r²SCAN, and the change in that from the perfect film, in eV", "rows": ["O 89 (In3) 2.14 0.11 0.22", "In 30 (6 O) 2.54 0.80 0.41", "O 90 (In4) 2.70 0.47 0.31", "O 162 (InGa) 2.71 -0.37 0.12", "O 95 (In2Ga) 2.88 0.07 0.22", "In 0 (5 O) 2.88 -0.08 0.03", "In 42 (6 O) 3.05 -0.10 0.32", "O 112 (In3Ga) 3.05 0.39 0.03", "In 1 (6 O) 3.07 -0.28 0.13", "O 129 (In3Ga) 3.12 0.54 0.17", "O 96 (In2Ga) 3.42 -0.18 0.06", "O 120 (In4) 3.51 0.27 0.44", "Ga 60 (4 O) 3.52 -0.07 0.10", "In 39 (6 O) 3.62 0.11 0.06", "O 84 (In3Ga) 3.68 0.47 0.11", "In 45 (5 O) 3.80 0.18 0.15", "O 158 (In4) 3.83 0.21 0.12", "O 86 (In3Ga) 3.89 0.25 0.17", "In 4 (6 O) 3.96 0.36 0.08", "In 48 (5 O) 3.98 -0.24 0.03"]}, "initial-state_shifts_in_r²SCAN_of_the_cell's_107_O_other_than_a_hydroxyl's": {"mean_change_from_the_perfect_film_of_the_11_within_4_Å_eV": 0.18, "greatest_eV": {"here": 0.68, "at_the_same_sites_in_the_perfect_film": 0.66}, "number_over_+0.8_eV": {"here": 0, "at_the_same_sites_in_the_perfect_film": 0}}, "rough_addition_to_the_shifts_beside_the_defect_if_it_were_alone,_with_no_background_or_free_carriers,_as_a_point_charge_in_the_film's_calculated_static_permittivity_eV": 0.17, "mean_seconds_for_one_hole_on_16_vCPUs,_with_the_last_two_starting_from_r²SCAN's_orbitals": {"the start in PBEsol": 256, "r²SCAN": 388, "LAK": 539, "HSE06": 2183}, "run_times": ["r²SCAN ground state, with core levels and field gradients, in VASP, 2 runs (180 to 181 atoms): 496 to 809 s each on 16 vCPUs (AMD EPYC).", "single points with a core hole in r²SCAN, then LAK, then HSE06, in VASP, 2 runs (181 atoms): 2,716 to 4,019 s each on 16 vCPUs (Intel Xeon).", "LAK ground state, with core levels and field gradients, in VASP (181 atoms): 1,588 s on 16 vCPUs (Intel Xeon).", "HSE06 ground state, with core levels and field gradients, in VASP (181 atoms): 3,206 s on 16 vCPUs (Intel Xeon)."]}